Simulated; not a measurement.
{"formula": "Sc6RuZn5", "space_group": "Cmmm", "property": "optical response and colour of a metal", "method": {"name": "r²SCAN", "program": "dft", "known_error": "In our tests on 21 metals, its reflectance near 633 nm missed the measured one by 4 percentage points in the median, but by 19 to 28 in copper, TiN and AuAl₂, and in an earlier test by 38 in VN."}, "notes": ["The spectrum is that of independent particles, without local fields or spin–orbit coupling. The free electrons' damping isn't calculated, but taken as 0.1 eV. The transitions between bands are smeared by 0.1 eV, and their lifetimes, which would smooth peaks and dips, are left out.", "A reflectance is a flat surface's at normal incidence, and the colour is that of its mirror reflection in daylight. They and ε are means over polarisations. The film is free-standing and has that mean ε, and the sunlight is AM1.5G. The sphere is far smaller than the wavelength, and a value for a range is a mean over photon energy.", "The lowest plasmon is taken as the first energy at which ε₁ rises through zero with an ε₂ under 2, or under 5 if that zero is sharp. The strongest peak of energy loss can lie far higher. Over 8 eV ε₁ often grazes zero, so the plasmon can be many eV wide, and another zero could have counted. Its energy hasn't been tested against measurement."], "structure": {"cell": {"a": 4.659, "b": 13.97, "c": 6.663}, "sites": [["Sc", "4k", 0, 0, 0.2404], ["Sc", "8n", 0, 0.3375, 0.2435], ["Ru", "2b", 0.5, 0, 0], ["Zn", "2c", 0.5, 0, 0.5], ["Zn", "4i", 0, 0.167, 0], ["Zn", "4j", 0, 0.1677, 0.5]], "relaxed_in": "r²SCAN", "starting_structure": "a calculated one from the Alexandria database"}, "values": {"unscreened_plasma_energy_of_free_electrons_eV": 3.48, "least_unscreened_plasma_energy_over_polarisations_eV": 3.27, "polarisation_of_plasmon_and_onset": "along a", "lowest_plasmon_eV": 13.43, "interband_onset_eV": null, "reflectance_percent": {"450 nm": 48, "550 nm": 49, "633 nm": 48, "650 nm": 48}, "permittivity_at_633_nm": {"ε1": 3.5, "ε2": 17}, "interband_ε2": {"0.5 eV": 55, "0.75 eV": 21, "1 eV": 11, "1.25 eV": 12, "1.5 eV": 15, "2 eV": 17, "3 eV": 12, "5 eV": 8.4}, "colour_CIELAB": {"L*": 75, "a*": -1, "b*": 1, "C*": 1}, "sunlight_absorbed_by_an_opaque_piece_percent": 47, "daylight_through_a_10_nm_film_percent": 27, "width_of_hyperbolic_range_eV": 0.0, "absorption_of_a_small_sphere_in_water_um2_per_um3": {"400 to 700 nm": 16, "700 to 1350 nm": 8.3}, "mean_interband_ε2_from_800_to_2500_nm": 19}, "ground_state": {"method": "r²SCAN", "program": "dft", "energy_above_hull_meV_per_atom": 0, "magnetic_order": "none"}, "notes_on_the_results": {"notes": ["The free electrons' plasma energy is 3.48 eV (3.7 along a, 3.3 along b and 3.5 along c). The plasmon is given for light polarised along a, where the crystal conducts best. That polarisation's ε₁ first rises through zero at 1.27 eV, but with an ε₂ of 13 that is too damped to count as a plasmon. The lowest zero that is sharp, or has little loss, is the plasmon at 13.43 eV.", "Up to 8 eV, the mean ε₂ of the transitions between bands has a local peak of 17 at 1.8 eV. For light polarised along a, the ε₂ of the transitions between bands is already over 1 at 0.3 eV, the lowest energy that is looked at, so no onset is given. A clear window, in which it stays under 1 just above the plasmon, is looked for only where the plasmon lies under 5 eV.", "Between 0.5 and 5 eV, a small sphere of it in water absorbs with its most prominent peak at 1.17 eV, where its cross-section for each volume is 10 μm² per μm³ and ε is −3.4 + 11i for the polarisation that absorbs most. By 5 eV that cross-section has risen further, to 62. The sphere's plasmon needs ε₁ near −3.5 and a small ε₂.", "From 2.44 eV to 3.13 eV, ε₁ is negative for one polarisation and positive for another, and that is the widest of several such stretches. But to count as hyperbolic it has to be larger in size than ε₂ in both, and no such range is 0.05 eV wide. Within that stretch it comes nearest at 2.73 eV, where ε is −1.2 + 14i along a, −1.1 + 14i along b and 1.2 + 14i along c."]}, "run_times": {"this_property": ["r²SCAN single point with independent-particle optics (12 atoms, 320 k-points, 80-point k-mesh for the optics, 172 bands, k·p interpolation between the k-points): 1.9 min on 4 vCPUs (AMD EPYC)."]}}